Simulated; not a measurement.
{"material": "Pd5HgAs", "space_group": "P4/mmm (123)", "method": "Plane-wave PAW DFT in our DFT code, on a perfect, fully ordered crystal, which may really be disordered, or stable only at another pressure or temperature. The main method, r²SCAN, relaxed it at 0 K within its space group, and searched its primitive cell for a lower electronic or magnetic state. Its Fermi surface is in r²SCAN, PBEsol, LAK (the meta-GGA of Lebeda, Aschebrock and Kümmel), HSE06 and r²SCAN with spin–orbit coupling, all from that structure and any moments, with no further search. Spin–orbit coupling is left out unless it's named. The interpolated bands were cut into sheets at a row of energies, for a thermal mean at 295 K, and Chambers's formula was summed over the electrons' semiclassical orbits on them, without magnetic breakdown. Except in any section on phonons, the scattering isn't calculated. Every state is assumed to have either the same mean free path λ or the same relaxation time, whose size then cancels from the weak-field Hall coefficient. In LAK the sheets are the program's coarser ones, since the run with the usual ones failed. The Hall tensors for assumed scattering in LAK, at 295 K, and any bands' parts of them, come instead from further runs, in which our own code summed the weak-field limit of Chambers's formula over the sheets' triangles, with no orbits. Those sheets were cut at the usual accuracy, though in LAK without the program's optional refinement.", "definitions": "The Hall tensor R is that of E = (R B) × J, and is negative for electrons. Its mean is a third of its trace. The Hall density is 1/|eR|, from that mean, and counts the carriers only for a single round pocket. ρλ is the resistivity times an equal path, and its mean is that of the mean conductivity. The Hall mobility is the size of the mean R over the mean resistivity, so in an anisotropic metal it mixes directions. It's left out where the anisotropy is extreme, or puts it above the mobility for every choice of axes. The ballistic conductance is per area of the named plane. x lies along a, y in the plane of a and b, and z at right angles to both.", "tests": "Our tests, as shares of a Hall tensor's largest component (or of 0.5e-10 m³/C, if that is more), for assumed scattering: in the main method, finer meshes and sheets moved about 4,000 metals' tensors at 0 K by a median 0.3%, about one in 100 by over 10%, and the worst by 56%. Our own sum over the triangles stands in for the orbits where the usual sheets failed, where ρλ differs over tenfold between directions, or where the tensors at 0 and 295 K lie very far apart. In PBEsol, VASP with BoltzTraP2 repeated 131 cells of up to 8 atoms within a median 2.5% for equal paths and 5% for equal times, though a tenth were over about 20% off, and the worst 73%. The finer settings moved the mean transverse magnetoresistance at 100 T nm by a median 0.3% of itself and up to 20%, where it's over 0.001%. HSE06's k-mesh is twice as coarse as the others', and neither it nor the phonons' meshes were tested.", "lab_check": "Our Hall coefficients missed their lab check, which was fixed beforehand for equal paths. In 15 nonmagnetic compounds at room temperature, two of them silicides and none an aluminide, the main method's differed from the measured ones by a median 59%, with one sign wrong, and 5 of 14 elements' signs were wrong too. For equal times the compounds' differed by 57%, with no sign wrong. With the phonons' own scattering they differed by 39%, with no sign wrong, in the 14 that gave a value. Most of the measurements are of films or were read off figures, and three doubtful ones were left out. Other studies of three of our worst misses, which we looked for only afterwards, differ from those used by up to tenfold and lie nearer to ours, so these figures may overstate our errors up to twofold.", "series": ["Crystals in P4/mmm with 1 As, 1+4 Pd and 1 X in the primitive cell: Hall coefficients", "Crystals in P4/mmm with 1 Hg, 1+4 Pd and 1 X in the primitive cell: Hall coefficients"], "doubts": ["Some of these results are doubtful; see the notes after them."], "with_the_phonons'_scattering": "Its phonons weren't calculated, so its stability is unchecked too.", "Hall_coefficient_at_295_K_for_assumed_scattering_1e-10_m3_C": {"r²SCAN": {"equal_mean_free_paths": {"field along a": 1.88, "field along c": 1.44, "mean": 1.73}, "equal_relaxation_times": {"field along a": 0.805, "field along c": -1.06, "mean": 0.182}}, "PBEsol": {"equal_mean_free_paths": {"field along a": 1.54, "field along c": 1.04, "mean": 1.37}, "equal_relaxation_times": {"field along a": 0.764, "field along c": -1.36, "mean": 0.055}}, "LAK": {"equal_mean_free_paths": {"field along a": 2.29, "field along c": 1.68, "mean": 2.09}, "equal_relaxation_times": {"field along a": 0.776, "field along c": -0.477, "mean": 0.359}}, "HSE06": {"equal_mean_free_paths": {"field along a": 3.02, "field along c": 1.36, "mean": 2.47}, "equal_relaxation_times": {"field along a": 1.02, "field along c": -1.01, "mean": 0.345}}, "r²SCAN with spin–orbit coupling": {"equal_mean_free_paths": {"field along a": 1.83, "field along c": 0.996, "mean": 1.55}, "equal_relaxation_times": {"field along a": 0.862, "field along c": -1.37, "mean": 0.119}}}, "its_mean_for_equal_paths": {"sign": "All 5 methods with a value have it positive, though they share that assumption.", "range_across_methods_1e-10_m3_C": 1.1, "as_percent_of_their_mean_size": 60.0}, "from_that_mean": {"r²SCAN": {"sign": "as of holes", "Hall_density_1e22_per_cm3": 3.61, "Hall_density_per_atom": 0.588, "Hall_mobility_for_each_nm_of_path_cm2_V_s": 1.26}, "PBEsol": {"sign": "as of holes", "Hall_density_1e22_per_cm3": 4.54, "Hall_density_per_atom": 0.741, "Hall_mobility_for_each_nm_of_path_cm2_V_s": 1.01}, "LAK": {"sign": "as of holes", "Hall_density_1e22_per_cm3": 2.99, "Hall_density_per_atom": 0.487, "Hall_mobility_for_each_nm_of_path_cm2_V_s": 1.5}, "HSE06": {"sign": "as of holes", "Hall_density_1e22_per_cm3": 2.53, "Hall_density_per_atom": 0.412, "Hall_mobility_for_each_nm_of_path_cm2_V_s": 1.72}, "r²SCAN with spin–orbit coupling": {"sign": "as of holes", "Hall_density_1e22_per_cm3": 4.02, "Hall_density_per_atom": 0.655, "Hall_mobility_for_each_nm_of_path_cm2_V_s": 1.12}}, "by_band_in_r²SCAN_for_equal_paths": {"about": "The bands near the Fermi level, upwards in energy, but for those with next to no part. Two that a screw axis sticks together on a face of the zone count as one.", "bands": [{"percent_of_the_conductivity": 24.2, "part_of_the_mean_Hall_coefficient_1e-10_m3_C": 1.98}, {"percent_of_the_conductivity": 70.9, "part_of_the_mean_Hall_coefficient_1e-10_m3_C": 0.305}, {"percent_of_the_conductivity": 5.0, "part_of_the_mean_Hall_coefficient_1e-10_m3_C": -0.554}]}, "magnetoresistance": {"about": "The rise of the resistivity in a field, in % and to no finer than 0.001, for equal paths. It depends only on the field times the path. A mean is over fields and currents along x, y and z. These values have no lab check.", "transverse_mean": {"r²SCAN": {"100 T nm": 1.8, "1000 T nm": 44.0}, "PBEsol": {"100 T nm": 1.7, "1000 T nm": 43.0}, "LAK": {"100 T nm": 1.8, "1000 T nm": 43.0}, "HSE06": {"100 T nm": 1.9, "1000 T nm": 42.0}, "r²SCAN with spin–orbit coupling": {"100 T nm": 1.6, "1000 T nm": 43.0}}, "longitudinal_mean": {"r²SCAN": {"100 T nm": 0.8, "1000 T nm": 18.0}, "PBEsol": {"100 T nm": 0.75, "1000 T nm": 18.0}, "LAK": {"100 T nm": 0.76, "1000 T nm": 17.0}, "HSE06": {"100 T nm": 0.71, "1000 T nm": 15.0}, "r²SCAN with spin–orbit coupling": {"100 T nm": 0.67, "1000 T nm": 17.0}}, "in_r²SCAN_at_100_T_nm": {"field along x": {"current along x": 0.94, "current along y": 3.0, "current along z": 1.2}, "field along y": {"current along x": 3.0, "current along y": 0.94, "current along z": 1.2}, "field along z": {"current along x": 1.2, "current along y": 1.2, "current along z": 0.53}}}, "Fermi_surface": {"r²SCAN": {"rho_lambda_1e-16_ohm_m2": {"along a": 14.3, "along c": 12.6, "mean": 13.7}, "mean_speed_1e5_m_s": 7.12, "ballistic_conductance_1e15_S_m2": {"(001)": 0.579, "(100)": 0.507, "(110)": 0.556, "(101)": 0.54, "(111)": 0.549}}, "PBEsol": {"rho_lambda_1e-16_ohm_m2": {"along a": 14.3, "along c": 12.3, "mean": 13.6}, "mean_speed_1e5_m_s": 6.69, "ballistic_conductance_1e15_S_m2": {"(001)": 0.595, "(100)": 0.511, "(110)": 0.559, "(101)": 0.544, "(111)": 0.551}}, "LAK": {"rho_lambda_1e-16_ohm_m2": {"along a": 14.4, "along c": 13.1, "mean": 13.9}, "mean_speed_1e5_m_s": 7.22, "ballistic_conductance_1e15_S_m2": {"(001)": 0.555, "(100)": 0.498, "(110)": 0.549, "(101)": 0.532, "(111)": 0.545}}, "HSE06": {"rho_lambda_1e-16_ohm_m2": {"along a": 14.8, "along c": 13.5, "mean": 14.3}, "mean_speed_1e5_m_s": 8.55, "ballistic_conductance_1e15_S_m2": {"(001)": 0.537, "(100)": 0.483, "(110)": 0.533, "(101)": 0.517, "(111)": 0.531}}, "r²SCAN with spin–orbit coupling": {"rho_lambda_1e-16_ohm_m2": {"along a": 14.6, "along c": 12.5, "mean": 13.8}, "mean_speed_1e5_m_s": 6.98, "ballistic_conductance_1e15_S_m2": {"(001)": 0.581, "(100)": 0.499, "(110)": 0.549, "(101)": 0.535, "(111)": 0.543}}}, "at_0_K": {"Hall_coefficient_1e-10_m3_C": {"r²SCAN": {"equal_mean_free_paths": {"field along a": 1.71, "field along c": 1.51, "mean": 1.65}, "equal_relaxation_times": {"field along a": 0.774, "field along c": -1.05, "mean": 0.168}}}, "largest_change_of_a_component_with_finer_meshes_and_sheets_in_r²SCAN": {"equal_mean_free_paths": {"1e-10_m3_C": 0.006, "percent_of_the_largest_component": 0.3}, "equal_relaxation_times": {"1e-10_m3_C": 0.005, "percent_of_the_largest_component": 0.5}}}, "copper_calculated_likewise": {"Hall_coefficient_at_295_K_1e-10_m3_C": {"with_the_phonons'_scattering": {"r²SCAN": -0.399, "PBEsol": -0.389, "RPBE": -0.477}, "equal_mean_free_paths": {"r²SCAN": -0.357, "PBEsol": -0.358, "LAK": -0.35, "HSE06": -0.375}, "equal_relaxation_times": {"r²SCAN": -0.452, "PBEsol": -0.453, "LAK": -0.444, "HSE06": -0.472}}, "transverse_magnetoresistance_at_100_T_nm_percent": {"r²SCAN": 0.027, "PBEsol": 0.027, "LAK": 0.027, "HSE06": 0.028}}, "structure_in_r²SCAN": {"conventional_cell": {"lengths_A": [4.0187, 4.0187, 7.067], "angles_deg": [90.0, 90.0, 90.0]}, "primitive_vectors_A": [[4.0187, 0.0, 0.0], [0.0, 4.0187, 0.0], [0.0, 0.0, 7.067]], "fractional_sites": [["Pd", 0.0, 0.0, 0.0], ["Pd", 0.0, 0.5, 0.292], ["Pd", 0.5, 0.0, 0.292], ["Pd", 0.0, 0.5, 0.708], ["Pd", 0.5, 0.0, 0.708], ["Hg", 0.5, 0.5, 0.0], ["As", 0.0, 0.0, 0.5]]}, "notes_on_the_results": {"doubts": ["For a field along at least one axis, the Hall coefficient's sign depends on the scattering."]}, "run_times": ["r²SCAN relaxation of the crystal, with a search for lower electronic states, in our DFT code (7 atoms): 50 s on 32 vCPUs (AMD EPYC).", "r²SCAN Fermi sheets at 295 K, with their orbits in a magnetic field, in our DFT code (7 atoms): 316 s on 16 vCPUs (Intel Xeon).", "r²SCAN Fermi sheets at 0 K, with their orbits in a magnetic field, in our DFT code, 2 runs (7 atoms): 37 to 55 s each on 16 vCPUs (Intel Xeon).", "PBEsol Fermi sheets at 295 K, with their orbits in a magnetic field, in our DFT code (7 atoms): 212 s on 16 vCPUs (Intel Xeon).", "LAK Fermi sheets at 295 K, with their orbits in a magnetic field, in our DFT code, in which at least one calculation stopped for want of memory: 90 s on 16 vCPUs (Intel Xeon).", "LAK Fermi sheets at 295 K, with their orbits in a magnetic field, in our DFT code (7 atoms): 53 s on 16 vCPUs (Intel Xeon).", "HSE06 Fermi sheets at 295 K, with their orbits in a magnetic field, in our DFT code (7 atoms): 432 s on 16 vCPUs (Intel Xeon).", "r²SCAN with spin–orbit coupling Fermi sheets at 295 K, with their orbits in a magnetic field, in our DFT code (7 atoms): 156 s on 16 vCPUs (Intel Xeon).", "LAK Fermi sheets at 295 K, for the sum over their triangles, in our DFT code (7 atoms): 22 s on 16 vCPUs (Intel Xeon)."]}